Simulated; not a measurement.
{"formula": "Ca5YPd6", "space_group": "Cmmm", "property": "Bader charges", "method": {"name": "r²SCAN, with Bader's analysis of the density", "program": "our DFT code", "known_error": "In our tests on over 100 crystals, our DFT code's and VASP's mean charges of an element differed by 0.01 e in the median, and by about 0.3 e at most, in perchlorates, where our DFT code's match a calculation with all the electrons."}, "notes": ["A Bader charge is not an oxidation state: in a salt it's usually smaller, and in an alloy it also counts how the atoms share the space.", "Our own script averages the atoms' charges, and gives any maximum of the density on a bond between two like atoms of a non-metal or metalloid to those atoms.", "Electrons between the atoms, as in an electride, count as an atom's unless the density has a maximum there."], "structure": {"cell": {"a": 4.949, "b": 14.85, "c": 7.03}, "sites": [["Ca", "2a", 0, 0, 0], ["Ca", "4i", 0, 0.3339, 0], ["Ca", "4j", 0, 0.3296, 0.5], ["Y", "2d", 0, 0, 0.5], ["Pd", "4l", 0, 0.5, 0.2669], ["Pd", "8n", 0, 0.1606, 0.2537]], "relaxed_in": "r²SCAN", "starting_structure": "a calculated one from the Alexandria database"}, "values": {"mean_charges_e": {"Ca": 1.33, "Y": 1.67, "Pd": -1.39}, "mean_basin_volumes_Å3": {"Ca": 13.6, "Y": 15.3, "Pd": 29.2}}, "ground_state": {"method": "r²SCAN", "program": "our DFT code", "energy_above_hull_meV_per_atom": 1, "magnetic_order": "none"}, "run_times": {"this_property": ["Our DFT code, r²SCAN single point with Bader charges (12 atoms, 360 k-points): 14 s on 16 vCPUs (AMD EPYC)."]}}